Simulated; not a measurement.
{"formula": "Sn4As3", "space_group": "R-3m", "property": "a first look at the phonon spectrum and its stability", "method": {"name": "harmonic phonons in a learned potential, starting from the crystal as relaxed in r²SCAN+rVV10", "program": "the learned potential PET-MAD", "settings": {"potential": "PET-MAD"}, "run_in": "PET-MAD", "by_quantity": ["highest phonon at Γ without LO–TO splitting: PET-MAD, harmonic, on a structure that the potential relaxed and DFT didn't"], "in_general": "The potential, and not DFT, relaxes the crystal. Force constants come from moving each atom in a supercell. A potential has no electric fields or spins, so the LO–TO splitting is missing. In PET-MAD, 14 of 217 non-magnetic crystals known at room temperature have imaginary modes, and nine in ten of the stable ones' entropies lie within 8% of measured ones (CRC Handbook; Robie and Hemingway, 1995). The potential gives the forces, and no DFT is run. Our own scripts relax the crystal, and find the force constants and frequencies at the calculated wavevectors. phonopy interpolates, and the scripts sum over its modes."}, "notes": ["Dispersion: every mode's frequency in cm⁻¹ along three lines from Γ, in the reciprocal axes of the conventional cell, up to the wave that doubles the primitive cell. A point with * is interpolated."], "caution": "Some of these results are doubtful; see the notes after them.", "structure": {"cell": {"a": 4.092, "c": 36.103}, "sites": [["Sn", "6c", 0, 0, 0.1357], ["Sn", "6c", 0, 0, 0.289], ["As", "3a", 0, 0, 0], ["As", "6c", 0, 0, 0.4297]], "relaxed_in": "r²SCAN+rVV10", "starting_structure": "a calculated one from the Materials Project"}, "values": {"has_no_imaginary_phonon_by_a_learned_potential": false, "lowest_optical_phonon_at_Γ_(negative_if_imaginary)_by_a_learned_potential_in_cm⁻¹": 28, "highest_phonon_at_Γ_without_the_LO_shift_by_a_learned_potential_in_cm⁻¹": 166, "lowest_phonon_among_the_waves_that_double_the_cell_(negative_if_imaginary)_by_a_learned_potential_in_cm⁻¹": -9, "most_imaginary_phonon_(negative_or_0_if_there_is_none)_by_a_learned_potential_in_cm⁻¹": -9, "top_of_the_phonon_spectrum_by_a_learned_potential_in_cm⁻¹": 168, "mean_phonon_frequency_by_a_learned_potential_in_cm⁻¹": null, "ratio_of_the_lowest_phonon_gap's_upper_edge_to_its_lower_(1_if_there_is_no_gap)_by_a_learned_potential": null, "zero-point_energy_by_a_learned_potential_in_meV_per_atom": null, "vibrational_entropy_at_298_K_by_a_learned_potential_in_J/(K·mol_of_atoms)": null, "harmonic_heat_capacity_at_298_K_by_a_learned_potential_in_J/(K·mol_of_atoms)": null}, "notes_on_the_results": {"notes": ["Harmonic phonons in the learned potential PET-MAD, which learned r²SCAN, from moving each atom in a supercell at least 16 Å across. The potential itself relaxed the crystal, to 25.58 Å³ per atom, and every value here is for that structure, which DFT didn't relax.", "Stability: there are imaginary modes at 1 of the 8 wavevectors that were calculated. The lowest mode is 9i cm⁻¹ at q = (0, 0, 3/2). It has 89% of its kinetic energy on Sn and 11% on As, and moves the atoms mostly perpendicular to c. Sn moves furthest. So in this potential the crystal would distort at 0 K. A potential can invent such a mode, and only DFT can settle it. Here q is in the reciprocal axes of the conventional cell.", "At Γ the optical modes are at 28 (×2), 47 (×2), 68, 80, 81 (×2), 106 (×2), 106, 134 (×2), 135, 159 (×2), 160 and 166 cm⁻¹. The whole spectrum's top is 168 cm⁻¹.", "On the zone's boundary, where a wave doubles the cell, the lowest mode at each point is 9i cm⁻¹ at q = (0, 0, 3/2), 44 cm⁻¹ at q = (0, 1/2, 1) and 46 cm⁻¹ at q = (1/2, 0, 1/2).", "The following don't count as values, since they need every mode to be real. With every imaginary mode taken as a real one of the same size, the sums over the zone give a mean frequency of 103 cm⁻¹, a zero-point energy of 19.2 meV per atom, and at 298 K an entropy of 44.8 and a heat capacity of 24.4 J/(K·mol of atoms).", "Along (ζ, 0, 0), ζ = 0: 0 (×3), 28 (×2), 47 (×2), 68, 80, 81 (×2), 106 (×2), 106, 134 (×3), 159 (×2), 160, 166; ζ = 3/8*: 44, 47, 58, 63, 64, 67, 72, 82, 87, 91, 100, 121, 122, 125, 138, 145, 146, 149, 153, 158, 162; ζ = 3/4: 38, 41, 49, 50, 58, 61, 66, 80, 84, 87, 96, 115, 117, 119, 129, 139, 145, 151, 157, 158, 163; ζ = 1*: 5i (×2), 29, 32 (×2), 54 (×2), 55, 77 (×2), 96, 102 (×2), 118, 130, 142 (×2), 154, 155 (×2), 168; ζ = 9/8*: 21, 28, 37, 40, 47, 56, 58, 66, 77 (×2), 98, 103, 116, 116, 124, 142, 147, 152, 153, 159, 164; ζ = 3/2: 44, 55, 60, 66, 67, 71, 80, 80, 84, 90, 99, 125, 125, 130, 143, 145, 148, 151, 152, 153, 159.", "Along (ζ, ζ, 0), ζ = 0: as above; ζ = 1/6*: 45, 52, 52, 58, 61, 64, 66, 72, 86, 95, 98, 111, 120, 123, 128, 146, 147, 151, 151, 158, 163; ζ = 1/4: 53, 57, 60, 67, 70, 74, 79, 84, 90, 94, 97, 114, 124, 132, 140, 146, 147, 148, 152, 157, 157; ζ = 1/3*: 58, 62, 64, 69, 71, 74, 76, 91, 91, 97, 102, 112, 128, 136, 138, 146, 148, 149, 149, 155, 156; ζ = 1/2: 44, 55, 60, 66, 67, 71, 80, 80, 84, 90, 99, 125, 125, 130, 143, 145, 148, 151, 152, 153, 159.", "Along (0, 0, ζ), ζ = 0: as above; ζ = 3/8*: 5 (×2), 11, 28 (×2), 48 (×2), 66, 80 (×2), 83, 105 (×2), 108, 134, 136 (×2), 158 (×2), 159, 167; ζ = 3/4*: 3 (×2), 22, 30 (×2), 52 (×2), 60, 79 (×2), 90, 103 (×2), 114, 132, 139 (×2), 156, 156 (×2), 167; ζ = 9/8*: 7i (×2), 32, 33 (×2), 52, 55 (×2), 77 (×2), 98, 102 (×2), 120, 129, 144 (×2), 153, 154 (×2), 168; ζ = 3/2: 9i (×2), 34 (×2), 40, 45, 57 (×2), 76 (×2), 101 (×3), 124, 127, 147 (×2), 151 (×3), 168."], "on_the_method": {"caveats": ["Stability: there are imaginary modes at 1 of the 8 wavevectors that were calculated.", "The following don't count as values, since they need every mode to be real. With every imaginary mode taken as a real one of the same size, the sums over the zone give a mean frequency of 103 cm⁻¹, a zero-point energy of 19.2 meV per atom, and at 298 K an entropy of 44.8 and a heat capacity of 24.4 J/(K·mol of atoms)."]}}, "run_times": {"this_calculation": ["The learned potential PET-MAD, relaxation, and finite-displacement phonons in a supercell (224 atoms, 42 displacements): 43 s on 4 vCPUs (AMD EPYC).", "phonopy, phonon spectrum and thermal properties from given force constants (7 atoms): 2 s on 4 vCPUs (AMD EPYC).", "phonopy, phonon dispersion from given force constants (7 atoms): 2 s on 4 vCPUs (AMD EPYC).", "Together these used 3.1 vCPU-minutes."]}}